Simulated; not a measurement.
{"formula": "Ga7BN8", "space_group": "Cm", "property": "point defect", "of": {"defect": "Ga on N's site", "site": ["N", "4b", 0.0777, 0.2775, 0.5267]}, "method": {"name": "r²SCAN supercell at one k-point, searched from several starting structures in PBEsol, relaxed in VASP, given its energies by single points in our DFT code, corrected for its size, and set against HSE06's band edges, with VASP's changes of energy in a larger supercell of 128 atoms", "program": "VASP 6.6.1 for the supercells' structures, with our DFT code for their energies, our DFT code for the band edges and the permittivity, and pydefect 0.10.1 for the correction", "known_error": "This sort of defect wasn't checked systematically, but donors' levels deeper than 0.1 eV were 0.4 eV from measured ones on average, and anion vacancies' 0.6 eV; formation energies were 0.5 eV off for Schottky and Frenkel pairs, nearly all in halides, and a like calculation of neutral oxygen vacancies was 0.8 eV off; those tests had no larger supercell. All those tests but the oxygen vacancies' had VASP's energies for the supercells, and not our DFT code's. The cells weren't relaxed again in our DFT code, which would usually change the energies only slightly. A capture's relaxation and emission peak are more sensitive to that."}, "notes": ["The remaining notes are on the crystal's structure and ground state.", "The gap in r²SCAN is typically 20 to 30% too narrow, by our tests."], "caution": "Some of these results are doubtful; see the notes after them.", "structure": {"cell": {"a": 10.127, "b": 6.215, "c": 7.377, "beta": 133.1}, "sites": [["Ga", "2a", 0, 0, 0], ["Ga", "2a", 0.0972, 0, 0.6761], ["Ga", "2a", 0.5184, 0, 0.0025], ["Ga", "4b", 0.2661, 0.2506, 0.5136], ["Ga", "4b", 0.3446, 0.2446, 0.1737], ["B", "2a", 0.5934, 0, 0.6744], ["N", "2a", 0.3287, 0, 0.0038], ["N", "2a", 0.4301, 0, 0.6711], ["N", "2a", 0.792, 0, 0.9683], ["N", "2a", 0.9101, 0, 0.6752], ["N", "4b", 0.0777, 0.2775, 0.5267], ["N", "4b", 0.1548, 0.2452, 0.1754]], "relaxed_in": "r²SCAN", "starting_structure": "an ordered model of a disordered alloy, made by putting other elements into a structure from the Materials Project or the Crystallography Open Database and relaxing it with the learned potential PET-OMat"}, "values": {"host_band_gap_eV": 3.4, "stable_charges": [4, 3, 2, 1, 0, -1], "further_charges_may_be_stable": true, "transition_levels": [{"charges": "+4/+3", "above_valence_band_eV": 1.05, "below_conduction_band_eV": 2.34}, {"charges": "+3/+2", "above_valence_band_eV": 1.33, "below_conduction_band_eV": 2.06}, {"charges": "+2/+1", "above_valence_band_eV": 1.73, "below_conduction_band_eV": 1.67}, {"charges": "+1/0", "above_valence_band_eV": 2.23, "below_conduction_band_eV": 1.16}, {"charges": "0/-1", "above_valence_band_eV": 2.87, "below_conduction_band_eV": 0.53}], "formation_energy_with_fermi_level_at_valence_band_top_eV": {"+4": -1.96, "+3": -0.91, "+2": 0.43, "+1": 2.15, "0": 4.38, "-1": 7.25, "-2": 10.79}, "formation_energy_with_fermi_level_in_mid_gap_eV": 3.82, "growth_for_these_energies": {"favours_the_defect": "most", "chemical_potentials_from_elements_at_0_K_eV": {"Ga": 0.0, "N": -1.31}, "in_equilibrium_with": ["the phases into which the crystal would decompose, in its place", "elemental Ga", "solid BN from the Materials Project"]}, "opposite_growth": {"chemical_potentials_from_elements_at_0_K_eV": {"Ga": -0.28, "N": -1.03}, "in_equilibrium_with": ["the phases into which the crystal would decompose, in its place", "N₂ gas at 1000 K and 1 bar", "solid BN from the Materials Project"], "adds_to_formation_energy_eV": 0.55}, "unpaired_electrons": {"+4": 0, "+3": 1, "+2": 0, "+1": 1, "0": 0, "-1": 1}, "capture_of_a_carrier": {"charge_before": 1, "captures": "hole", "zero_phonon_line_eV": 1.72, "relaxation_energy_eV": 0.78, "mean_phonon_energy_meV": 51, "huang_rhys_factor": 15.2, "classical_barrier_to_nonradiative_capture_eV": 0.29, "emission_peak_if_radiative_eV": 0.95, "emission_width_at_300_K_eV": 0.54}}, "ground_state": {"method": "r²SCAN", "program": "our DFT code", "energy_above_hull_meV_per_atom": 136, "magnetic_order": "none"}, "notes_on_the_results": {"notes": ["Charges from +4 to −2 were calculated, in a supercell of 64 atoms whose images lie 9.6 Å apart. There, at one mean-value k-point, away from Γ, VASP relaxed a range of defect structures with PBEsol, and then, with r²SCAN, the best at each charge that the defect held. A relaxation stops, often at its first step in the second functional, once it is predicted to gain under 4 meV more in the first or 8 meV in the second, and that gain is counted. One that runs out of steps may have up to 50 meV left. The size correction (after Kumagai and Oba) uses a static permittivity of 10.2 to 10.7 by axis. Each of three sites of N had its own search through the charges. The numbers here are for the site N5, on which the defect costs least in r²SCAN, to within 0.05 eV, at a charge of 0. Of the six sites that N has, only three were calculated.", "Aligned by the mean electrostatic potential, HSE06's valence-band top lies 0.57 eV below r²SCAN's, and its conduction-band bottom 0.30 eV above r²SCAN's, whose gap is 2.53 eV with the supercell's settings. Unless it is said below, a deep level stays put while those edges move, so its depth changes by that edge's shift.", "The formation energies and levels are from single points in our DFT code with r²SCAN, at the same k-point, on the structures that VASP relaxed: the perfect cell's and the defect's at charges of +4, +3, +2, +1, 0, −1 and −2. The elements' energies are our DFT code's too, as the chemical potentials are. The structures, the spins, the orbitals that decide which states count, the changes in the larger supercell and the relaxation that follows a capture are VASP's. So are r²SCAN's own gap and band edges above. The further structures were compared by VASP's energies too. Any other structure's energy is VASP's, plus the two codes' difference at the nearest of those charges.", "With r²SCAN, VASP also relaxed the states that are stable or nearly so in a larger supercell, of 128 atoms whose images lie 11.9 Å apart, and corrected them likewise. That changed their energies by +0.77 eV at +4, +0.36 eV at +3, +0.02 eV at +2, −0.17 eV at +1, +0.08 eV at 0, +0.06 eV at −1 and +0.16 eV at −2. The results include those changes, while the structures, the relaxation that follows a capture and any other state's energy are the first cell's. Counting from the valence-band top, the first cell alone gave (+4/+3) at 1.47 eV; (+3/+2) at 1.67 eV; (+2/+1) at 1.92 eV; (+1/0) at 1.98 eV; (0/−1) at 2.89 eV. A still larger cell might move (+4/+3), (+3/+2), (+2/+1) and (+1/0) by up to as much again, either way.", "At a charge of −1, with one unpaired electron and 49% of the atoms' spin on two Ga, it has 1 B at 1.97 Å and 3 Ga at 2.23 to 2.27 Å, where N had 1 B at 1.70 Å and 3 Ga at 1.99 Å. At a charge of 0, it has 1 B at 2.00 Å and 3 Ga at 2.25 to 2.40 Å, where N had 1 B at 1.70 Å and 3 Ga at 1.99 Å, and lies 0.3 Å off the site. At a charge of +1, with one unpaired electron and 33% of the atoms' spin on one Ga, it has 1 B at 2.04 Å and 3 Ga at 2.38 to 2.57 Å, where N had 1 B at 1.70 Å and 3 Ga at 1.99 Å, and lies 0.5 Å off the site, and one Ga atom has moved 1.0 Å away from the defect's site. At a charge of +2, it has 1 B at 2.02 Å, 1 N at 2.19 Å and 3 Ga at 2.51 to 2.73 Å, where N had 1 B at 1.70 Å and 3 Ga at 1.99 Å, and lies 0.7 Å off the site, and one Ga atom has moved 1.2 Å away from the defect's site. At a charge of +3, with one unpaired electron and 46% of the atoms' spin on two Ga, it has 2 N at 2.13 to 2.22 Å and 3 Ga at 2.46 to 2.57 Å, where N had 1 B at 1.70 Å and 3 Ga at 1.99 Å (of which 1 B is now 2.77 Å away), and lies 1.0 Å off the site, and one Ga atom has moved 1.4 Å away from the defect's site.", "These energies put the crystal 136 meV per atom above its competing phases of other formulas, so it is taken as level with them, which narrows the chemical potentials' range or fixes them.", "At a charge of +1 the defect can capture a hole from the valence-band top, which frees 1.72 eV. The atoms then move, by 3.3 amu^½ Å in mass-weighted distance, and give 0.78 eV to phonons, so the emission peaks at 0.95 eV. Of that relaxation, 0.27 eV is the correction for the cell's size, mostly for the ions' polarisation beyond it. The motion and its forces are only those within the cell. By the forces that set off that motion, the phonons' mean energy is 51 meV, and so the Huang–Rhys factor is 15. That makes the band 0.47 eV wide at half its height in the cold, and 0.54 eV at 300 K. The two states' parabolas cross 0.29 eV up, which is the classical barrier to capture without light. Any error in HSE06's gap passes into these energies. Stiff modes rule the phonons' mean energy, so the Huang–Rhys factor is a lower bound. In our tests in GaN, this method's emission peaks were 0.15 to 0.9 eV too low.", "Its structures include those of a second search, for the crystal's doping limits, which chooses its own starting structures and charges. That search found the best at a charge of +3. Each of those new best structures, as PBEsol had it, was also relaxed at the charges beside its own, which gave no clearly lower state in which the defect holds its charge. Such a structure was kept in place of the first search's only if r²SCAN put it over 0.05 eV lower, both with and without the size correction and the band edges' moves.", "The levels on the other sites are only for information, and are from r²SCAN's energies in the first supercell, counted from HSE06's valence-band top. On N2 it costs 1.15 eV more in mid-gap, and has (+4/+2) at 1.46 eV; (+2/+1) at 1.60 eV; (+1/0) at 2.27 eV; (0/−1) at 2.77 eV. On N6 it costs 1.81 eV more in mid-gap, and has (+4/+1) at 1.75 eV; (+1/0) at 2.56 eV; (0/−1) at 2.76 eV; (−1/−2) at 3.39 eV.", "N₂ is taken as no richer than at 1000 K and 1 bar, and all else is at 0 K. With the Fermi level less than 0.49 eV above the valence-band top its energy is below zero, so it would form until it had pushed the Fermi level back. No growth is in equilibrium with so unstable a crystal. Its own atoms' chemical potentials are on average 0.14 eV higher than those that are used, and one element's may be several times that, which would shift the formation energies, but not the levels.", "The size correction reaches 3.1 eV in the first supercell, so the energy at a charge of +4 and +3 is less sure. Its structure at a charge of +4 isn't described here, and may differ by bonds that are broken or made. No charge more positive than +4 was calculated, though it may reach one, so a level may be missing, and the formation energy too high. Only the nearest neighbours are listed, so longer bonds may be left out. An element's sites are numbered in the order in which the structure lists them. HSE06 often makes so wide a gap too narrow, by a few tenths of an eV or, in the widest, by over 2 eV, so levels may lie further from one edge or both than is given, and one just inside the true gap may be missed. The edges' error also passes into the formation energies of charged states, and of those with a shallow or localised carrier."]}, "run_times": {"this_property": ["Our DFT code, r²SCAN single point, 9 runs: from 9 s (16 atoms, 63 k-points) to 69 s (64 atoms, 1 k-point, spin-polarised, charged cell) on 4 vCPUs, summing to 5.3 min.", "Our DFT code, HSE06 single point with band energies (16 atoms, 63 k-points, bands at 2 k-points): 90 s on 16 vCPUs (AMD EPYC).", "Our DFT code, r²SCAN single point with band energies (16 atoms, 108 k-points, bands at 4 k-points): 35 s on 4 vCPUs (Intel Xeon).", "Our DFT code, r²SCAN DFPT Γ-point phonons, permittivity and Born charges with their ground state (16 atoms, 100 k-points, further k-points of its own for the field's response): 64 s on 16 vCPUs (AMD EPYC).", "pydefect, finite-size charge corrections, 180 runs: 2 to 4 s each on 4 vCPUs, summing to 6.7 min.", "A calculation may also rest on runs that weren't added for it.", "Its runs, timed or not, include those on the perfect crystal, and any on an element, but not those behind its hull of competing phases."]}}